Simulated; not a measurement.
{"material": "amorphous Al₀.₅Si₀.₅O₀.₃₉N₀.₉₁ on Si", "family": "amorphous insulators on silicon, germanium and other cubic channels", "design": {"channel": "Si", "host": "Si", "guest": "Al", "share": 0.5, "nitrogen": 0.7}, "what": "one cell of amorphous Al₀.₅Si₀.₅O₀.₃₉N₀.₉₁", "formula": "Al29N53O22Si29", "method": "Quenched from the melt with the learned potential PET-MAD, which also gave the vibrations, and relaxed with its cell in r²SCAN (our DFT code). The gap with vibrations is from one snapshot, so its difference from the gap at rest is noisy. A gap is at Γ. It passes over one filled level for every 20 anions, and up to as many empty ones that are spread over fewer than ten atoms. The optical permittivity is from r²SCAN in VASP.", "check_against_measurements": {"summary": "This method failed its check, against internal photoemission from one group on 12 channels and photoemission from seven groups on silicon. Between channels, a change in the insulator's conduction edge over the channel's valence edge was 0.68 eV off (root mean square), where 0.5 was allowed and predicting no change gives 0.70. A change of insulator was 0.69 eV off for electrons, against 0.64, and 0.87 for holes, against 0.92. Without silica, both were about twice as far off as predicting no change. Against internal photoemission, the conduction edges of insulators other than silica lay 0.5 eV too low on silicon, on average, and 0.5 eV too high on germanium. Barriers for holes were 0.7 eV too high on average, and Al₂O₃'s and HfO₂'s on silicon 0.9 to 2.3 eV too high. Nine of the alloy channels weren't compared, SiGe among them. The channel's gap, which the barrier for electrons subtracts, is unchecked, as are the density, the permittivity and the bonds.", "properties": {}}, "caveats": ["By our own rule, a cell is partly crystallised if its cations' strongest Bragg peak is over half a perfect crystal's. Glassy ones have 0.15 to 0.4 of it, and some lie between.", "The hybrid's gaps of these glasses can miss those of real films by about 2 eV either way. Silica's is 9.9 eV against a measured 8.9 (Afanas'ev and Stesmans, 2000)."], "quench_ps": 13.8, "partly_crystallised": false, "density_g_cm3": 2.705, "optical_permittivity_zz": 3.41, "gap_ev": {"r2scan": 3.19, "hse06": 4.04, "dielectric_dependent_pbe0": 5.142, "dielectric_dependent_pbe0_with_vibrations": 4.823}, "cations": {"Al": {"anions_around": 4.0, "median_bond_angstrom": 1.842}, "Si": {"anions_around": 3.966, "median_bond_angstrom": 1.716}}, "largest_force_left_ev_angstrom": 0.024, "structure_from_learned_potential": {"lattice_angstrom": [[11.842, 0.0, 0.0], [0.0, 11.842, 0.0], [0.0, 0.0, 11.842]], "sites_fractional": [["O", 0.0013, 0.1465, 0.6024], ["N", 0.2796, 0.8094, 0.9534], ["N", 0.8652, 0.8838, 0.2063], ["Al", 0.9198, 0.2993, 0.3915], ["Al", 0.0324, 0.7275, 0.4357], ["Si", 0.3454, 0.8993, 0.0383], ["N", 0.429, 0.1579, 0.1428], ["N", 0.389, 0.8441, 0.1606], ["Al", 0.6763, 0.0828, 0.073], ["N", 0.6227, 0.0195, 0.2105], ["Al", 0.4969, 0.0502, 0.5082], ["Si", 0.1051, 0.4721, 0.4466], ["N", 0.0415, 0.5901, 0.3674], ["Al", 0.4886, 0.3053, 0.1682], ["Si", 0.9012, 0.8931, 0.5571], ["N", 0.1786, 0.0336, 0.4975], ["Si", 0.6891, 0.241, 0.5562], ["Si", 0.8058, 0.6546, 0.5513], ["O", 0.7918, 0.611, 0.2501], ["Al", 0.3989, 0.9291, 0.2899], ["Al", 0.4776, 0.8928, 0.6997], ["Al", 0.6711, 0.5516, 0.3324], ["N", 0.7199, 0.3394, 0.8861], ["Si", 0.0954, 0.1701, 0.2575], ["N", 0.8949, 0.3531, 0.7196], ["N", 0.8238, 0.5663, 0.6759], ["Al", 0.6867, 0.6432, 0.7287], ["O", 0.5998, 0.1551, 0.5038], ["N", 0.027, 0.1882, 0.3822], ["N", 0.534, 0.9093, 0.5546], ["N", 0.4333, 0.0634, 0.3603], ["N", 0.0778, 0.0311, 0.2223], ["N", 0.0459, 0.2516, 0.1562], ["O", 0.3632, 0.0968, 0.5773], ["N", 0.3844, 0.6309, 0.3165], ["Si", 0.3041, 0.3712, 0.564], ["N", 0.1908, 0.7346, 0.7616], ["Al", 0.9753, 0.3822, 0.1599], ["Si", 0.7781, 0.6416, 0.1133], ["Si", 0.1264, 0.5619, 0.2368], ["O", 0.5596, 0.5705, 0.7668], ["O", 0.6899, 0.852, 0.3916], ["Al", 0.1759, 0.7343, 0.042], ["Si", 0.5584, 0.0296, 0.9013], ["N", 0.2806, 0.5198, 0.793], ["O", 0.8888, 0.3966, 0.2827], ["N", 0.2457, 0.0136, 0.0484], ["N", 0.3149, 0.9179, 0.7035], ["N", 0.6833, 0.7205, 0.5912], ["Al", 0.175, 0.0965, 0.8979], ["N", 0.3106, 0.2903, 0.4497], ["Si", 0.106, 0.998, 0.0871], ["O", 0.5482, 0.497, 0.4129], ["N", 0.9088, 0.5048, 0.9086], ["Al", 0.5276, 0.6751, 0.8748], ["Si", 0.3059, 0.8081, 0.8073], ["O", 0.7651, 0.9341, 0.5955], ["O", 0.1383, 0.7791, 0.5291], ["Si", 0.9915, 0.5809, 0.0076], ["N", 0.9005, 0.7536, 0.5112], ["N", 0.5514, 0.3716, 0.0461], ["Al", 0.8855, 0.0291, 0.9401], ["O", 0.644, 0.9506, 0.982], ["N", 0.1078, 0.6344, 0.9502], ["Al", 0.3343, 0.288, 0.8189], ["N", 0.8587, 0.084, 0.7962], ["N", 0.9053, 0.6872, 0.0632], ["O", 0.2323, 0.2026, 0.2826], ["Al", 0.1843, 0.8835, 0.429], ["Al", 0.7186, 0.9071, 0.2568], ["O", 0.6763, 0.7286, 0.8577], ["N", 0.9877, 0.9068, 0.6708], ["Al", 0.7152, 0.8218, 0.9669], ["Si", 0.1654, 0.6085, 0.8227], ["N", 0.1546, 0.0706, 0.7492], ["Si", 0.2761, 0.3396, 0.3173], ["N", 0.7289, 0.5254, 0.0447], ["Si", 0.3528, 0.1189, 0.0327], ["O", 0.0703, 0.8321, 0.339], ["Si", 0.2523, 0.0331, 0.6461], ["O", 0.8593, 0.8799, 0.9682], ["Al", 0.9572, 0.2886, 0.5974], ["Al", 0.3002, 0.137, 0.4317], ["Al", 0.9417, 0.1926, 0.0632], ["N", 0.1686, 0.4378, 0.3159], ["O", 0.4305, 0.9982, 0.9684], ["N", 0.3053, 0.8402, 0.3597], ["N", 0.5766, 0.53, 0.2134], ["Si", 0.6566, 0.8484, 0.526], ["N", 0.038, 0.0738, 0.9784], ["N", 0.7841, 0.5469, 0.4507], ["N", 0.2, 0.6769, 0.186], ["N", 0.3881, 0.3937, 0.2475], ["Al", 0.4387, 0.4769, 0.7583], ["Si", 0.4507, 0.5186, 0.2832], ["N", 0.8222, 0.1052, 0.0546], ["Al", 0.7992, 0.2469, 0.7897], ["Si", 0.1879, 0.455, 0.6971], ["O", 0.0621, 0.8591, 0.0717], ["N", 0.653, 0.3794, 0.5848], ["Si", 0.0367, 0.0851, 0.4803], ["Si", 0.5401, 0.4375, 0.5344], ["N", 0.2902, 0.1948, 0.9302], ["Si", 0.9212, 0.8277, 0.0874], ["N", 0.0686, 0.523, 0.7442], ["N", 0.9884, 0.4024, 0.495], ["N", 0.4236, 0.4425, 0.6032], ["O", 0.8806, 0.3394, 0.0497], ["O", 0.7112, 0.1834, 0.6821], ["N", 0.5898, 0.1571, 0.9543], ["N", 0.0325, 0.5175, 0.1341], ["N", 0.2466, 0.3195, 0.6912], ["N", 0.2023, 0.478, 0.5515], ["Al", 0.723, 0.0344, 0.7127], ["Al", 0.0007, 0.051, 0.7234], ["Al", 0.1122, 0.8177, 0.6679], ["N", 0.8196, 0.2722, 0.5041], ["Si", 0.5232, 0.1168, 0.2523], ["Si", 0.5786, 0.3018, 0.9219], ["N", 0.4761, 0.3401, 0.8254], ["Si", 0.3167, 0.7359, 0.2583], ["O", 0.5795, 0.2401, 0.2694], ["O", 0.513, 0.6008, 0.9983], ["N", 0.5822, 0.9923, 0.7681], ["N", 0.4456, 0.7763, 0.7994], ["O", 0.6978, 0.7539, 0.0995], ["Al", 0.975, 0.9388, 0.2998], ["Al", 0.8018, 0.4327, 0.5665], ["N", 0.942, 0.9816, 0.4492], ["Al", 0.8949, 0.5374, 0.3393], ["Si", 0.8004, 0.4244, 0.9686], ["Si", 0.5846, 0.5079, 0.071], ["Si", 0.929, 0.4899, 0.7642]]}, "structure_after_r2scan": {"lattice_angstrom": [[11.677, 0.019, -0.11], [0.019, 11.937, 0.115], [-0.11, 0.115, 11.854]], "sites_fractional": [["O", 0.9987, 0.1439, 0.6002], ["N", 0.278, 0.8129, 0.9558], ["N", 0.863, 0.8803, 0.2063], ["Al", 0.9183, 0.3006, 0.3927], ["Al", 0.0359, 0.7272, 0.4392], ["Si", 0.3462, 0.9005, 0.0406], ["N", 0.4287, 0.1599, 0.1442], ["N", 0.3919, 0.8449, 0.1637], ["Al", 0.6751, 0.0827, 0.073], ["N", 0.6224, 0.0219, 0.2118], ["Al", 0.4974, 0.051, 0.5105], ["Si", 0.1039, 0.4727, 0.4472], ["N", 0.0418, 0.5919, 0.3682], ["Al", 0.4869, 0.3061, 0.1683], ["Si", 0.904, 0.8905, 0.558], ["N", 0.1778, 0.0341, 0.4978], ["Si", 0.6884, 0.2424, 0.557], ["Si", 0.806, 0.6534, 0.5489], ["O", 0.79, 0.6108, 0.245], ["Al", 0.4036, 0.9294, 0.2919], ["Al", 0.4733, 0.893, 0.6991], ["Al", 0.6698, 0.551, 0.3284], ["N", 0.7201, 0.3387, 0.8848], ["Si", 0.0939, 0.1695, 0.2585], ["N", 0.8992, 0.3499, 0.7224], ["N", 0.8247, 0.5627, 0.6736], ["Al", 0.6891, 0.6415, 0.7269], ["O", 0.5989, 0.1565, 0.5039], ["N", 0.0225, 0.1871, 0.3804], ["N", 0.5321, 0.9092, 0.5566], ["N", 0.4329, 0.0637, 0.362], ["N", 0.0771, 0.0318, 0.2236], ["N", 0.0487, 0.2528, 0.1552], ["O", 0.3639, 0.096, 0.5815], ["N", 0.389, 0.6313, 0.3168], ["Si", 0.3037, 0.3723, 0.5646], ["N", 0.1929, 0.7292, 0.7643], ["Al", 0.9759, 0.3823, 0.1617], ["Si", 0.7755, 0.6406, 0.1073], ["Si", 0.1264, 0.5635, 0.2384], ["O", 0.5601, 0.5723, 0.7653], ["O", 0.6879, 0.854, 0.3942], ["Al", 0.1751, 0.7347, 0.0425], ["Si", 0.5566, 0.0314, 0.8998], ["N", 0.2842, 0.5171, 0.7943], ["O", 0.8887, 0.3984, 0.2828], ["N", 0.2467, 0.0135, 0.0524], ["N", 0.3001, 0.9103, 0.6976], ["N", 0.6824, 0.7179, 0.5891], ["Al", 0.1737, 0.1001, 0.8985], ["N", 0.3133, 0.2916, 0.4521], ["Si", 0.1058, 0.9994, 0.0893], ["O", 0.5474, 0.4913, 0.4076], ["N", 0.9087, 0.5047, 0.9079], ["Al", 0.5301, 0.6744, 0.872], ["Si", 0.3044, 0.8055, 0.8122], ["O", 0.766, 0.9306, 0.5985], ["O", 0.1447, 0.7787, 0.5303], ["Si", 0.9915, 0.581, 0.007], ["N", 0.9026, 0.7526, 0.5131], ["N", 0.551, 0.369, 0.0453], ["Al", 0.8843, 0.0312, 0.9417], ["O", 0.6446, 0.9518, 0.9807], ["N", 0.1111, 0.6314, 0.9519], ["Al", 0.3324, 0.2894, 0.8202], ["N", 0.8591, 0.0812, 0.7954], ["N", 0.9049, 0.6878, 0.0598], ["O", 0.2318, 0.2028, 0.2889], ["Al", 0.1882, 0.8831, 0.43], ["Al", 0.7195, 0.9107, 0.2619], ["O", 0.6799, 0.7288, 0.8524], ["N", 0.9973, 0.9076, 0.6676], ["Al", 0.7143, 0.8231, 0.9611], ["Si", 0.1674, 0.6043, 0.8251], ["N", 0.1568, 0.0767, 0.7499], ["Si", 0.2756, 0.3402, 0.3191], ["N", 0.7279, 0.5238, 0.0414], ["Si", 0.3528, 0.1195, 0.0342], ["O", 0.0715, 0.8319, 0.3408], ["Si", 0.2488, 0.0351, 0.6455], ["O", 0.859, 0.8823, 0.9681], ["Al", 0.9587, 0.2868, 0.5995], ["Al", 0.2997, 0.1388, 0.4319], ["Al", 0.942, 0.1946, 0.063], ["N", 0.1669, 0.438, 0.3181], ["O", 0.4294, 1.0, 0.9691], ["N", 0.3094, 0.8393, 0.3609], ["N", 0.5746, 0.5281, 0.2087], ["Si", 0.6551, 0.8473, 0.528], ["N", 0.0379, 0.0769, 0.9799], ["N", 0.7845, 0.5483, 0.4477], ["N", 0.1997, 0.6787, 0.1877], ["N", 0.3846, 0.394, 0.2446], ["Al", 0.4414, 0.4762, 0.7575], ["Si", 0.4492, 0.5174, 0.2799], ["N", 0.8225, 0.1064, 0.0551], ["Al", 0.7996, 0.2458, 0.7906], ["Si", 0.1893, 0.4564, 0.6969], ["O", 0.0614, 0.8613, 0.0743], ["N", 0.6539, 0.3796, 0.5842], ["Si", 0.0322, 0.0836, 0.4792], ["Si", 0.539, 0.4369, 0.532], ["N", 0.2888, 0.1971, 0.932], ["Si", 0.9196, 0.8267, 0.0881], ["N", 0.07, 0.5203, 0.7465], ["N", 0.9886, 0.4007, 0.4959], ["N", 0.4242, 0.444, 0.603], ["O", 0.8802, 0.3396, 0.0507], ["O", 0.7091, 0.1837, 0.6835], ["N", 0.5879, 0.1568, 0.953], ["N", 0.0311, 0.5184, 0.1359], ["N", 0.2447, 0.3209, 0.6904], ["N", 0.2026, 0.4807, 0.5516], ["Al", 0.7212, 0.0341, 0.712], ["Al", 0.0012, 0.0487, 0.7232], ["Al", 0.1315, 0.8258, 0.6672], ["N", 0.8192, 0.2729, 0.5051], ["Si", 0.5235, 0.1189, 0.2548], ["Si", 0.5788, 0.3007, 0.9219], ["N", 0.4761, 0.3392, 0.8236], ["Si", 0.3196, 0.7374, 0.2594], ["O", 0.5794, 0.2412, 0.2723], ["O", 0.5083, 0.5956, 0.9919], ["N", 0.5768, 0.9954, 0.7666], ["N", 0.4462, 0.7812, 0.8037], ["O", 0.6932, 0.7502, 0.0896], ["Al", 0.9745, 0.937, 0.2997], ["Al", 0.8037, 0.4322, 0.5635], ["N", 0.9381, 0.98, 0.4468], ["Al", 0.8947, 0.5389, 0.3353], ["Si", 0.7998, 0.424, 0.9674], ["Si", 0.5823, 0.5048, 0.0676], ["Si", 0.9294, 0.4867, 0.7646]]}, "run_times": ["r²SCAN and HSE06 on the channel's crystal in our DFT code (8 atoms): 26 s on 16 vCPUs (Intel Xeon).", "melt, quench and vibrations of the glass with PET-MAD, 6 runs (133 atoms): 2,702 to 4,675 s each on 4 vCPUs (AMD EPYC).", "r²SCAN relaxation of the glass in our DFT code, 6 runs (133 atoms): 99 to 335 s each on 16 vCPUs (AMD EPYC, Intel Xeon).", "levels of the glass in our DFT code, once with HSE06 and twice with dielectric-dependent PBE0, 6 runs (133 atoms): 157 to 650 s each on 16 vCPUs (AMD EPYC, Intel Xeon).", "melt and quench of the insulator on the channel with PET-MAD, 10 runs (256 atoms): 1,063 to 1,541 s each on 16 vCPUs (AMD EPYC, Intel Xeon).", "r²SCAN relaxation of the stack in our DFT code, 10 runs (256 atoms): 133 to 268 s each on 16 vCPUs (Intel Xeon)."]}